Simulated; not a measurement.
{"formula": "CdAl4As4Se", "space_group": "R3m", "property": "point defect", "of": {"defect": "Sm on Cd's site"}, "method": {"name": "HSE06 supercell at one k-point, with the atoms held where r²SCAN left them after a search in PBEsol, and corrected for its size, with the 4f electrons of Sm held in the core, as many as Sm³⁺ has", "program": "VASP 6.6.1, with our DFT code for the band gap and the permittivities, and pydefect 0.10.1 for the correction", "known_error": "This sort of defect wasn't checked systematically, but donors' levels deeper than 0.1 eV were 0.3 eV from measured ones on average, and anion vacancies' 0.5 eV; any level at which the 4f shell of Sm gains or loses an electron is missing, and so is any charge that needs one."}, "notes": ["Charges from +1 to −1 were calculated, in a supercell of 70 atoms whose images lie 10.7 Å apart. There, at one mean-value k-point, away from Γ, VASP relaxed eleven defect structures with PBEsol, and then, with r²SCAN, the best at each charge that the defect held. A relaxation stops, often at its first step in the second functional, once it is predicted to gain under 4 meV more in the first or 8 meV in the second, and that gain is counted. One that runs out of steps may have up to 50 meV left. The size correction (after Kumagai and Oba) uses a static permittivity of 10.2 to 10.5 by axis.", "The 4f electrons of Sm are held in the core, so any band edge, level or trapping that they would bring is left out.", "This Sm has its usual valence at a charge of +1, so at −1 the last electrons may be trapped on the host's atoms beside it. Only the nearest neighbours are listed, so longer bonds may be left out.", "The remaining notes are on the crystal's structure and ground state.", "The gap in r²SCAN is typically 20 to 30% too narrow, by our tests."], "values": {"host_band_gap_eV": 2.24, "stable_charges": [1, -1], "further_charges_may_be_stable": true, "transition_levels": [{"charges": "+1/-1", "above_valence_band_eV": 2.11, "below_conduction_band_eV": 0.13}]}, "structure": {"cell": {"a": 4.05, "c": 50.354}, "sites": [["Cd", "3a", 0, 0, 0], ["Al", "3a", 0, 0, 0.1964], ["Al", "3a", 0, 0, 0.4], ["Al", "3a", 0, 0, 0.5944], ["Al", "3a", 0, 0, 0.7982], ["As", "3a", 0, 0, 0.0512], ["As", "3a", 0, 0, 0.2455], ["As", "3a", 0, 0, 0.4491], ["As", "3a", 0, 0, 0.8473], ["Se", "3a", 0, 0, 0.642]], "relaxed_in": "r²SCAN", "starting_structure": "a calculated one, made by putting other elements into a structure from the Materials Project or the Crystallography Open Database and relaxing it with the learned potential PET-OMat"}, "ground_state": {"method": "r²SCAN", "program": "our DFT code", "energy_above_hull_meV_per_atom": 11, "magnetic_order": "none"}, "notes_on_the_results": {"notes": ["VASP then ran HSE06 on three of the defect's structures and on the perfect cell, with the atoms held. Those are the states that were stable in r²SCAN or might become so, and the hybrid hasn't tested any other charge. The valence-band top is the perfect cell's highest level, moved by r²SCAN's step from its k-point to the true top, and the gap of 2.2 eV is HSE06's by our DFT code.", "As the Fermi level rises through the gap, the defect's charge goes from +1 to −1. (+1/−1) lies 2.11 eV above the valence-band top and 0.13 eV below the conduction-band bottom. It takes more than one electron at once, but there the charge 0 lies 0.05 eV higher, so near that a negative U isn't shown.", "Counting from the valence-band top, the study from r²SCAN's energies, in the same gap, has (+1/−1) at 2.05 eV.", "At a charge of +1, it has 3 Se at 2.75 Å and 1 As at 2.81 Å, where Cd had 1 As at 2.58 Å and 3 Se at 2.65 Å. At a charge of −1, it has 3 Se at 2.75 to 2.82 Å, 1 As at 2.82 Å and 2 Cd at 3.24 Å, where Cd had 1 As at 2.58 Å and 3 Se at 2.65 Å, and lies 0.3 Å off the site, and 2 Cd atoms have moved 0.7 Å towards the defect's site."]}, "run_times": {"this_property": ["Our DFT code, r²SCAN single point (10 atoms, 49 k-points): 10 s on 4 vCPUs (AMD EPYC).", "Our DFT code, HSE06 single point with band energies (10 atoms, 49 k-points, bands at 1 k-point): 46 s on 16 vCPUs (AMD EPYC).", "Our DFT code, r²SCAN single point with band energies (10 atoms, 100 k-points, bands at 4 k-points): 12 s on 4 vCPUs (AMD EPYC).", "Our DFT code, r²SCAN DFPT Γ-point phonons, permittivity and Born charges with their ground state (10 atoms, 100 k-points, 675-point k-mesh for the density and further k-points of its own for the field's response): 54 s on 16 vCPUs (AMD EPYC).", "pydefect, finite-size charge corrections, 12 runs: 2 to 3 s each on 4 vCPUs, summing to 29 s.", "Its runs, timed or not, include those on the perfect crystal, and the semilocal search for the defect's structures."]}}